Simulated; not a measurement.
{"formula": "NiFe2O4", "space_group": "Imma", "property": "magnetic ordering temperature, exchange couplings and magnons", "method": {"name": "r²SCAN linear response, with a classical Monte Carlo", "program": "The DFT code and UppASD 6.0.2"}, "notes": ["The spins are turned slightly, with all the electrons free to relax, and the energy is mapped on E = −Σ J e·e over pairs of unit vectors, so a positive J favours parallel spins.", "In a ferrimagnet the Curie–Weiss temperature describes only the susceptibility far above the transition, and says little about the transition itself.", "The response leaves out the U with which the crystal was relaxed.", "The Curie–Weiss temperature is much rougher than an ordering temperature, and can have the wrong sign where couplings compete.", "A coupling's neighbours are the number of such pairs that an atom of its first site has, on average.", "An element's sites are numbered as they come in the structure.", "The remaining notes are on the crystal's structure and ground state.", "In our tests on oxides, the gap in r²SCAN with a U missed measured ones by 0.5 eV on average, and was about as often too wide as too narrow.", "r²SCAN+U can choose the wrong magnetic order, or give one to a crystal that really has none."], "structure": {"cell": {"a": 5.931, "b": 5.904, "c": 8.333}, "sites": [["Ni", "4a", 0, 0, 0], ["Fe", "4c", 0.25, 0.25, 0.25], ["Fe", "4e", 0, 0.25, 0.6211], ["O", "8h", 0, 0.0145, 0.2481], ["O", "8i", 0.2411, 0.25, 0.0095]], "relaxed_in": "r²SCAN+U (U = 2.4 eV on Ni and 2.5 eV on Fe)", "starting_structure": "a calculated one from the Materials Project"}, "values": {"curie_temperature_K": 779, "mean_field_temperature_K": 1040, "curie_weiss_temperature_K": -1080, "model_keeps_the_order": true, "magnon_bandwidth_meV": 162, "spin_wave_stiffness_meV_Å2": 1330, "exchange_stiffness_pJ_per_m": 15, "mean_spins_with_what_they_induce_μB": {"Ni": 1.86, "Fe1": 4.71, "Fe2": 4.57}, "chief_couplings": [{"pair": "Ni–Ni", "distance_Å": 2.95, "neighbours": 2, "spins": "parallel", "J_meV": 2.4}, {"pair": "Ni–Fe1", "distance_Å": 2.95, "neighbours": 4, "spins": "parallel", "J_meV": 4.4}, {"pair": "Fe1–Fe1", "distance_Å": 2.97, "neighbours": 2, "spins": "parallel", "J_meV": -3.9}, {"pair": "Fe1–Fe2", "distance_Å": 3.43, "neighbours": 2, "spins": "opposed", "J_meV": -47.3}, {"pair": "Fe1–Fe2", "distance_Å": 3.47, "neighbours": 4, "spins": "opposed", "J_meV": -38.3}, {"pair": "Ni–Fe2", "distance_Å": 3.46, "neighbours": 4, "spins": "opposed", "J_meV": -21.1}, {"pair": "Ni–Fe2", "distance_Å": 3.49, "neighbours": 2, "spins": "opposed", "J_meV": -18.6}, {"pair": "Fe2–Fe2", "distance_Å": 3.58, "neighbours": 2, "spins": "parallel", "J_meV": -2.8}]}, "measured": ["Measured on NiFe2O4 (trevorite, Fd-3m): Curie temperature 585 °C.", "Measured on NiFe2O4 (Fd-3m): Curie temperature 590 °C (ceramic, commercial ferrite with small cobalt ferrite addition).", "Measured on NiFe2O4 (spinel, Fd-3m): Curie temperature 858 K (inverse spinel)."], "ground_state": {"method": "r²SCAN+U", "program": "dft", "energy_above_hull_meV_per_atom": 0, "magnetic_order": "ferrimagnetic"}, "notes_on_the_results": {"notes": ["In this calculation it is an insulator. The moment on O1 (0.11 μB) counts as induced, and not as a spin. Induced moments are by Hirshfeld's partitioning.", "All of one atom's couplings add up to: Ni +134, Fe1 +249, Fe2 +352 meV. In such a sum each counts as positive where it favours this order. The model fades them out between 7 and 14 Å, and each sum is of the faded ones, though the chief couplings are given whole. In the model, parallel spins lie 245 meV per spin above this order, with the structure held.", "In the model this order is stable against every small turn, so no spiral, canting or other order lies lower.", "The magnons are from linear spin-wave theory without anisotropy. Their stiffness is the geometric mean of three principal values that run from 1100 to 1500 meV Å².", "The response is on a k-mesh of 216 points, with a smearing of 0.05 eV.", "With the same couplings, quantum spins that all had one S would have mean-field and Curie–Weiss temperatures (S + 1)/S times as large as these classical ones. But the model's moments differ in size, and if the real spins do too, no such factor holds.", "For Cr, Mn, Fe and Ni, r²SCAN's couplings are usually too strong (judging by Alaei et al., arXiv:2504.15764). Classical spins order too low, which partly hides that in the temperature."]}, "run_times": {"this_property": ["r²SCAN single point (14 atoms, 5×5×5 k-mesh, spin-polarised, light settings): 14 s on 4 vCPUs (AMD EPYC).", "r²SCAN single point with exchange couplings (14 atoms, 6×6×6 k-mesh, spin-polarised): 6.8 min on 16 vCPUs (Intel Xeon).", "UppASD, classical Heisenberg Monte Carlo temperature scan with the model's ground state and spin waves (6 spins and 1,434 couplings per cell, supercells of some thousands of spins): 3.8 min on 2 vCPUs (AMD EPYC).", "Together these used 1.9 vCPU-hours."]}}